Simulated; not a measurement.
{"property": "adsorption energy", "adsorbate": "GaMe3", "adsorbate_name": "trimethylgallium", "adsorbate_formula": "C3H9Ga", "surface": "Pt(111), with a quarter layer of O in fcc hollows (2×2)", "series": ["Adsorption of the compounds MMe3 on Pt(111), with a quarter layer of O in fcc hollows (2×2), changing the central atom M", "Adsorption of GaMe3 on metals with adsorbed O, changing the metal, with its usual cover of O"], "definition": "The energy of the slab with one adsorbate, less those of the relaxed clean slab and the free adsorbate, so that a negative one means binding. It has no zero-point, thermal or spin–orbit term.", "method": "Plane-wave PAW DFT in our DFT code, with a dipole correction and Gaussian smearing of 0.2 eV, extrapolated to none. r²SCAN+rVV10 relaxed the slabs at a cutoff of 570 eV with a shifted 2×2 mesh, and their energies are single points with a Γ-centred 3×3 mesh. rev-vdW-DF2 and vdW-DF2 each relaxed the lowest structure and its references again, with no search of its own (so a looser form may be lower in it) and with the slab scaled to its own lattice, at 510 eV (570 for vdW-DF2). VASP 6.6.1 repeated the main single points at 600 eV, from two starts of the spins and with a free moment. Its slabs had real-space projectors, and each of their starts began with a rough run in RPBE. The free adsorbate is in a box, at Γ with 0.01 eV of smearing, relaxed from a conformer that the learned potential OrbMol chose. Our DFT code's cutoffs are the middle of a smooth edge, and its single points have its search for lower electronic states. The slab's runs have no spin.", "slab": "The slab was cut from the bulk crystal, with 4 atomic layers. The lowest 2 are held at the bulk's places. Its cell has 64 Pt and 4 O, and one adsorbate on one side, which is 0.94 per nm².", "search": "The learned potential PET-MAD with D3 and another learned potential proposed poses from 240 starts and 48 further moves. DFT took a few steps in 13 trials, and went on to relax 6. The search was for the whole molecule, and didn't look for its reactions, whose products may lie much lower. Starts were put in contact, so a barrier may lie between the gas and a structure here.", "known_errors": "This sort of face wasn't checked against measurements. On others r²SCAN+rVV10 mostly bound small adsorbates too strongly, with mean errors of 23% for atoms, radicals and CO on bare metals, 31% for other molecules there and 41% on bare conducting compounds. Against the RPA on its own structures, on Cu, Ru, Mo and TiN, r²SCAN+rVV10 bound molecules more strongly by 0.42 eV on average (44%, in 38 cases), and atoms and radicals by 0.45 eV (12%, in 17). rev-vdW-DF2 did so by 21% and 13%. In 70 random cases, two searches that were at least as thorough as this one differed by over 0.05 eV in five (by up to 1.2 eV, or about 50%), and in a sixth only one of them found a minimum with the molecule whole. So a lower structure is missed in a few per cent or more. In 25 cases, 1.3 to 2 times the area moved the energy by 0.02 eV on average (1%), and 0.19 at most. On ten metallic faces two more held layers moved CO's and O's energies by 0.06 eV on average (2%), and by 0.13 at most.", "adsorption_energy_eV": {"r²SCAN+rVV10": -1.05, "rev-vdW-DF2": -0.81, "vdW-DF2": -0.74, "r²SCAN+rVV10 in VASP": -1.05}, "agreement": "The 3 functionals agree on the sign. They span 0.31 eV, or 30% of r²SCAN+rVV10's value.", "lower_product_from_another_start": {"about": "So in r²SCAN+rVV10 the whole adsorbate is at best metastable. The barrier to this wasn't calculated and may be high, and other products may lie lower.", "binding": "It is split into CH3Ga (bonded to the surface's O and Pt), CH3 (bonded to the surface's O) and CH3 (bonded to the surface's Pt). Within the adsorbate 2 Ga–C bonds opened. Within the slab 2 Pt–O bonds opened.", "energy_from_the_same_zero_eV": {"r²SCAN+rVV10": -3.84, "rev-vdW-DF2": -3.51, "vdW-DF2": -2.81}}, "log10_of_the_desorption_rate_per_s": {"about": "Only an estimate, which takes the binding energy for the barrier. Its prefactor of 1e16 per second is assumed, and could be off by two or three powers of ten. Each 0.1 eV of error in the energy is about another, and r²SCAN+rVV10 mostly binds too strongly, so the true rate is probably higher, and may lie outside the range. A reaction may come first.", "150 °C": {"r²SCAN+rVV10": 3, "range_over_the_functionals": [3, 7]}, "300 °C": {"r²SCAN+rVV10": 7, "range_over_the_functionals": [7, 9]}}, "in_r²SCAN+rVV10": {"geometry": {"about": "A bond here is a distance within 0.4 Å of the sum of two covalent radii, or 0.3 Å with H.", "binding": "Its Ga is bonded to 1 O of the surface.", "bonds_to_the_surface": {"adsorbate Ga (which had bonds to 3 C) to surface O (which had bonds to 3 Pt)": {"ang": [2.12], "bond_index_ICOBI": [0.34]}}, "height_of_its_lowest_C_over_the_outermost_O_ang": 1.72, "its_most_changed_bonds_free_and_adsorbed_ang": {"Ga–C": [[1.96, 2.01], [1.96, 1.971], [1.96, 1.97]], "C–H": [[1.092, 1.122], [1.09, 1.093], [1.093, 1.095], [1.094, 1.092]]}, "angles_free_and_adsorbed_deg": {"at its bonded Ga": [[119.9, 120.0, 120.1], [116.7, 117.3, 124.2]]}, "largest_move_in_the_slab_but_for_H_ang": {"Pt": 0.07}, "shortest_distance_to_its_periodic_images_ang": 6.09}, "parts_of_the_energy_eV": {"straining_the_slab": 0.06, "straining_the_adsorbate": 0.15, "between_its_periodic_images_without_the_slab": 0.0, "joining_the_two_in_those_shapes": -1.26}, "rVV10's_term_within_the_whole_eV": -0.52, "bader_charges_e": {"net_on_the_adsorbate's_atoms": 0.14, "at_its_closest_bonds_before_and_after": {"adsorbate Ga (which had bonds to 3 C)": [1.31, 1.38], "surface O (which had bonds to 3 Pt)": [-0.74, -0.88]}}, "dipole_of_the_free_adsorbate_debye": 0.0, "work_function_clean_and_covered_eV": [5.89, 5.71], "other_relaxed_structures": [{"binding": "No atom of it is within bonding distance of the surface, and it has no ordinary hydrogen bond.", "energy_from_the_same_zero_eV": -0.93}], "structure": {"about": "In Å, from the slab's nearest atom, with z along the outward normal.", "cell_ang": [[11.102, 0.0, 0.0], [-5.551, 9.615, 0.0], [0.0, 0.0, 29.0]], "adsorbate": ["Ga -0.02 0.47 2.06", "C 1.81 -0.18 2.40", "H 1.94 -1.18 1.98", "H 2.04 -0.24 3.47", "H 2.55 0.48 1.94", "C -0.25 2.44 1.74", "H 0.15 3.11 2.51", "H -1.30 2.69 1.55", "H 0.36 2.62 0.82", "C -1.65 -0.57 2.45", "H -1.50 -1.61 2.15", "H -1.90 -0.55 3.51", "H -2.49 -0.16 1.89"], "nearest_atoms_of_the_slab": ["O 0.00 0.00 0.00", "Pt 0.01 3.17 -1.20", "Pt 1.46 0.80 -1.18", "O -2.77 4.77 0.02", "Pt -2.79 3.12 -1.12", "Pt 2.79 3.12 -1.11", "Pt -1.46 0.80 -1.19", "O 2.78 4.77 0.02", "Pt 2.78 -1.64 -1.24", "Pt 4.13 0.80 -1.13", "Pt -2.76 -1.64 -1.24", "Pt -4.12 0.80 -1.11", "O -5.55 -0.03 0.03", "Pt 0.00 -1.71 -1.13", "Pt 1.34 5.61 -1.12"]}}, "as_the_other_functionals_relaxed_it": {"rev-vdW-DF2": {"lattice_longer_by_percent": 0.7, "bond_from_its_Ga_to_O_ang": 2.17}, "vdW-DF2": {"lattice_longer_by_percent": 4.9, "bond_from_its_Ga_to_O_ang": 2.28}}, "orbital_levels_from_the_vacuum_eV": {"about": "An empty level within 1.2 eV of the vacuum is left out.", "r²SCAN+rVV10": {"free_adsorbate": {"highest_filled": -6.41}}}, "runs_below": "They are those on the slab with its adsorbate, and any that ran out of memory. The references' had like inputs, and are left out with their warnings. The first steps were stopped after six on purpose, which our DFT code can call a failure.", "run_times": ["relaxations with a learned potential, and not DFT (81 atoms): 39 s on one shared H100.", "search for poses with the learned potential PET-MAD-S 1.6.0 and D3 (81 atoms): 887 s on 16 vCPUs (Intel Xeon).", "r²SCAN+rVV10 first steps from several poses in our DFT code, 4 runs (81 atoms): 625 to 2,143 s each on 8 vCPUs (AMD EPYC, Intel Xeon).", "r²SCAN+rVV10 relaxation in our DFT code, 5 runs (81 atoms): 253 to 1,246 s each on 8 vCPUs (AMD EPYC, Intel Xeon).", "run in our DFT code that needed more memory: 668 s on 8 vCPUs (Intel Xeon).", "r²SCAN+rVV10 single point in our DFT code (81 atoms): 1,577 s on 16 vCPUs (Intel Xeon).", "r²SCAN+rVV10 single point in our DFT code, 2 runs (81 atoms): 586 to 1,251 s each on 8 vCPUs (Intel Xeon).", "rev-vdW-DF2 relaxation in our DFT code, 2 runs (81 atoms): 502 to 828 s each on 8 vCPUs (Intel Xeon).", "rev-vdW-DF2 single point in our DFT code, 2 runs (81 atoms): 163 to 268 s each on 8 vCPUs (AMD EPYC, Intel Xeon).", "vdW-DF2 relaxation in our DFT code, 2 runs (81 atoms): 629 to 951 s each on 8 vCPUs (AMD EPYC, Intel Xeon).", "vdW-DF2 single point in our DFT code, 2 runs (81 atoms): 69 to 120 s each on 16 vCPUs (AMD EPYC, Intel Xeon)."]}